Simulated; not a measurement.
{"formula": "Pt7SnSi2", "space_group": "I4/mmm", "property": "band gap", "method": {"name": "HSE06, without phonons or spin–orbit coupling", "program": "dft", "known_error": "In our tests HSE06 closed several narrow gaps, of up to 0.3 eV, and an optical one of 0.75 eV. A zero can also be false where the real crystal has a lower symmetry."}, "structure": {"cell": {"a": 3.98, "c": 19.929}, "sites": [["Pt", "2a", 0, 0, 0], ["Pt", "4d", 0, 0.5, 0.25], ["Pt", "8g", 0, 0.5, 0.1056], ["Sn", "2b", 0, 0, 0.5], ["Si", "4e", 0, 0, 0.1759]], "relaxed_in": "r²SCAN", "starting_structure": "a calculated one from the Alexandria database"}, "values": {"band_gap_eV": 0.0, "band_gap_with_spin_orbit_eV": null}, "ground_state": {"method": "r²SCAN", "program": "dft", "energy_above_hull_meV_per_atom": 5, "band_gap_eV": 0.0, "band_gap_with_spin_orbit_eV": 0.0, "magnetic_order": "none"}, "notes_on_the_results": {"notes": ["HSE06 with spin–orbit coupling wasn't run, since so plain a metal would have no gap with it either."]}, "run_times": {"this_property": ["HSE06 single point with band energies (10 atoms, 147 k-points, bands at 11 k-points): 35 s on 16 vCPUs (AMD EPYC)."]}}